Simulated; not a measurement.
{"formula": "Al4C3", "space_group": "R-3m", "property": "point defect", "of": {"defect": "Al on C's site", "site": ["C", "3a", 0, 0, 0]}, "method": {"name": "HSE06 supercell at one k-point, with the atoms held where r²SCAN left them after a search in PBEsol, and corrected for its size", "program": "VASP 6.6.1, with our DFT code for the band gap and the permittivities, and pydefect 0.10.1 for the correction", "known_error": "This sort of defect wasn't checked systematically, but donors' levels deeper than 0.1 eV were 0.3 eV from measured ones on average, and anion vacancies' 0.5 eV."}, "notes": ["The remaining notes are on the crystal's structure and ground state.", "The gap in r²SCAN is typically 20 to 30% too narrow, by our tests."], "caution": "Some of these results are doubtful; see the notes after them.", "structure": {"cell": {"a": 3.337, "c": 24.948}, "sites": [["Al", "6c", 0, 0, 0.1301], ["Al", "6c", 0, 0, 0.2935], ["C", "3a", 0, 0, 0], ["C", "6c", 0, 0, 0.2168]], "relaxed_in": "r²SCAN", "starting_structure": "a measured one from the Crystallography Open Database"}, "values": {"host_band_gap_eV": 2.16, "stable_charges": [3, 1, 0, -1], "further_charges_may_be_stable": true, "transition_levels": [{"charges": "+3/+1", "above_valence_band_eV": 0.57, "below_conduction_band_eV": 1.58}, {"charges": "+1/0", "above_valence_band_eV": 0.74, "below_conduction_band_eV": 1.42}, {"charges": "0/-1", "above_valence_band_eV": 1.03, "below_conduction_band_eV": 1.13}]}, "ground_state": {"method": "r²SCAN", "program": "our DFT code", "energy_above_hull_meV_per_atom": 0, "magnetic_order": "none"}, "notes_on_the_results": {"notes": ["Charges from +3 to −1 were calculated, in a supercell of 63 atoms whose images lie 9.8 Å apart. There, at one k-point, VASP relaxed 16 defect structures with PBEsol, and then, with r²SCAN, the best at each charge that the defect held. A relaxation stops, often at its first step in the second functional, once it is predicted to gain under 4 meV more in the first or 8 meV in the second, and that gain is counted. One that runs out of steps may have up to 50 meV left. The size correction (after Kumagai and Oba) uses a static permittivity of 15.3 to 17.1 by axis. Of two sites it is on the one that is lowest at a charge of −1, by 3.87 eV in PBEsol. Its other charges were started only there, and on another site its levels may differ.", "VASP then ran HSE06 on five of the defect's structures and on the perfect cell, with the atoms held. Those are the states that were stable in r²SCAN or might become so, and the hybrid hasn't tested any other charge. The valence-band top is the perfect cell's highest level, moved by r²SCAN's step from its k-point to the true top, and the gap of 2.2 eV is HSE06's by our DFT code.", "As the Fermi level rises through the gap, the defect's charge goes from +3 to +1, then 0, then −1. (+3/+1) lies 0.57 eV above the valence-band top and 1.58 eV below the conduction-band bottom. It takes more than one electron at once (negative U), and there the charge +2 lies 0.32 eV higher. (+1/0) lies 0.74 eV above the valence-band top and 1.42 eV below the conduction-band bottom. (0/−1) lies 1.03 eV above the valence-band top and 1.13 eV below the conduction-band bottom.", "Counting from the valence-band top, the study from r²SCAN's energies, in the same gap, has (+3/+1) at 0.58 eV; (+1/0) at 0.78 eV; (0/−1) at 1.13 eV.", "At a charge of −1, it has 6 Al at 2.37 Å, where C had 6 Al at 2.17 Å. At a charge of 0, with one unpaired electron, it has 6 Al at 2.39 Å, where C had 6 Al at 2.17 Å. At a charge of +1, it has 6 Al at 2.42 Å, where C had 6 Al at 2.17 Å. At a charge of +3, it has 3 C at 2.02 to 2.44 Å, where C had 6 Al at 2.17 Å, and lies 1.7 Å off the site, and one Al atom has moved 2.1 Å away from the defect's site.", "No charge more positive than +3 was calculated, though it may reach one, so a level may be missing. Only the nearest neighbours are listed, so longer bonds may be left out."]}, "run_times": {"this_property": ["Our DFT code, r²SCAN single point (7 atoms, 121 k-points): 3 s on 4 vCPUs (AMD EPYC).", "Our DFT code, HSE06 single point with band energies (7 atoms, 121 k-points, bands at 3 k-points): 17 s on 16 vCPUs (AMD EPYC).", "Our DFT code, r²SCAN single point with band energies (7 atoms, 432 k-points, bands at 4 k-points): 2 s on 4 vCPUs (AMD EPYC).", "Our DFT code, r²SCAN DFPT Γ-point phonons, permittivity and Born charges with their ground state (7 atoms, 256 k-points, 256-point k-mesh for the field's response in a reduced basis): 94 s on 16 vCPUs (Intel Xeon).", "pydefect, finite-size charge corrections, 21 runs: 2 to 3 s each on 4 vCPUs, summing to 56 s.", "Its runs, timed or not, include those on the perfect crystal, and the semilocal search for the defect's structures."]}}